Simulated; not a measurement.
{"formula": "WMoSe4", "space_group": "P-6m2", "property": "piezoelectric response", "method": {"name": "r²SCAN+rVV10, from the Berry phases and stresses of strained cells, the Born charges and the vibrations at Γ, at 0 K, with the response to a field in r²SCAN", "program": "dft", "known_error": "In our tests of r²SCAN on three crystals like wurtzite, d₃₃ was 2 to 20% from the measured one, and a soft crystal's coefficients, or those whose electrons' and atoms' parts largely cancel, can be much further off."}, "notes": ["The coefficients are the independent ones of one domain, in Voigt's notation, with x along a and y in the plane of a and b. e is for a held strain, and d for a free crystal.", "The values leave out spin–orbit coupling."], "caution": "The crystal's structure or ground state is in some doubt; see the notes after the results.", "values": {"largest_longitudinal_e_C_per_m2": 0.43, "largest_longitudinal_d_pC_per_N": 2.9, "largest_shear_d_pC_per_N": 5.9, "size_of_hydrostatic_d_pC_per_N": 0.0, "largest_longitudinal_g_mV_m_per_N": 21.0, "largest_thickness_coupling_k2_percent": 0.7, "largest_shear_thickness_coupling_k2_percent": 1.8, "largest_clamped_film_e31f_C_per_m2": 0.54, "largest_harvesting_figure_GPa": 2.1, "e_C_per_m2": {"e22": -0.43}, "d_pC_per_N": {"d22": -2.9}, "elastic_constants_GPa": {"C11": 193, "C12": 46.0, "C13": 13.7, "C33": 43.6, "C44": 14.2}}, "structure": {"cell": {"a": 3.305, "c": 13.125}, "sites": [["W", "1a", 0, 0, 0], ["Mo", "1d", "1/3", "2/3", 0.5], ["Se", "2h", "1/3", "2/3", 0.1267], ["Se", "2i", "2/3", "1/3", 0.3737]], "relaxed_in": "r²SCAN+rVV10", "starting_structure": "a calculated one from the Open Quantum Materials Database"}, "ground_state": {"method": "r²SCAN+rVV10", "program": "dft", "energy_above_hull_meV_per_atom": 3, "magnetic_order": "none"}, "notes_on_the_results": {"notes": ["The longitudinal e is largest in size along the lattice's [1 −1 0], at −0.43 C/m². Of that, −0.32 comes from the electrons with the atoms held, and −0.11 from the atoms' shifts, to which the vibration at 287 cm⁻¹ (62% Mo and 38% Se, by kinetic energy) gives −0.07.", "A plate's most nearly longitudinal thickness vibration has a coupling k² of up to 0.7%, with the plate's normal along the lattice's [1 −1 0]. Along it, the static permittivity with the cell held is 15.5, and the stiffness against stretching is 193 GPa. A shear thickness vibration's k² is up to 1.8%, with the normal along a. Its motion is along (x, y, z) = (0.00, 1.00, 0.00), with an e of 0.43 C/m² in size and a stiffness at zero field of 73.7 GPa. The static permittivity along that normal is 15.5.", "In a film that its substrate holds in the plane, the transverse coefficient e₃₁,f, which is the charge on its faces for a stretch in the plane, is up to 0.54 C/m² in size, with the film's normal along the lattice's [1 −1 0]. With that normal, e₃₁,f is +0.54 C/m² for a stretch along (x, y, z) = (0.50, 0.87, 0.00), against +0.03 for one across that. Of the +0.54, +0.39 comes from the electrons with the atoms held, and +0.15 from the atoms' shifts, to which the vibration at 287 cm⁻¹ (62% Mo and 38% Se, by kinetic energy) gives +0.09. The harvesting figure e₃₁,f²/ε is up to 2.1 GPa, with the normal along the lattice's [1 −1 0], where the film's relative permittivity is 15.6.", "In size, the largest longitudinal d is 2.9 pC/N, along the lattice's [1 −1 0]. The largest voltage coefficient g of a plate with electrodes on its faces, which is d over the free crystal's permittivity, both along its normal, is 21.0 mV m/N, along the lattice's [1 −1 0]. The largest shear coefficient of any cut is 5.9 pC/N in size, with the field along a, and the shear in a plane that contains the field. The crystal isn't polar, so an equal pressure on all sides gives no polarisation.", "The remaining notes are on the crystal's structure and ground state.", "The crystal's relaxation began in space group Amm2 with 6 atoms in the primitive cell, and ended within 0.03 Å of the higher symmetry of space group P-6m2.", "At its size, the gap in r²SCAN+rVV10 is typically 20 to 40% too narrow, by our tests, and can be under half the real one."]}, "run_times": {"this_property": ["r²SCAN+rVV10 finite-difference Γ-point phonons with their ground state (6 atoms, 200 k-points): 58 s on 16 vCPUs (AMD EPYC).", "r²SCAN DFPT permittivity and Born charges with their ground state (6 atoms, 200 k-points, 200-point k-mesh for the density and further k-points of its own for the field's response): 37 s on 16 vCPUs (AMD EPYC).", "r²SCAN+rVV10 single point with Berry-phase polarisation, 7 runs (6 atoms, 300 k-points): 53 to 81 s each on 4 vCPUs (AMD EPYC), summing to 8.2 min.", "Together these used 58 vCPU-minutes."]}}